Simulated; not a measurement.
{"step": "SiCl3CH3* → SiCl2CH3* + Cl*", "face": "CoSi₂(111)", "about": "Part of a network of reactions for the thermal atomic layer deposition of CoSi2 on itself. The slab was cut from the crystal at rev-vdW-DF2's lattice (a = 5.349 Å), and is 10.7 Å thick, with its lowest 50% of atoms held and Si outermost. In rev-vdW-DF2 it had the lowest surface energy of 18 endings of 9 low-index faces that aren't polar, each in its smallest cell, at chemical potentials midway between those of the film's equilibria with its two neighbouring solids. In rev-vdW-DF2's tests of this slab with Cl, CO and an adatom, a finer k-mesh than the energies' moved an energy of adsorption by up to 0.02 eV (1.6%), a wider cell (where the site was the same) by 0.01 eV (1.2%), and more held layers by 0.09 eV (7.5%), where the percentages are of those energies' mean size.", "method": "Plane-wave PAW DFT in our DFT code. rev-vdW-DF2 made the structures and vibrations, from starts that learned potentials proposed, and r²SCAN+rVV10, optB88-vdW and RPBE are single points on those structures. optB88-vdW is close kin to rev-vdW-DF2, so their agreement shows little, and RPBE has no dispersion, so it binds large fragments too weakly. A star marks what is adsorbed. Each fragment is alone in its cell on a clean face, where a film that grows is crowded and rough. Energies are electronic, with no zero-point energy unless they say so. The slab is Co36Si72, with its lowest 54 atoms held, in a cell of 1.12 nm² by 30 Å, with a dipole correction. Its k-mesh is 2×2 shifted for structures and 3×3 shifted for energies, which are extrapolated from a Gaussian smearing of 0.2 eV. Each energy had a search for lower electronic states. rev-vdW-DF2's also tested for a magnet, and the other methods have spin only where it found one. Wavenumbers are with the slab held still, so by the reduced mass the stretch of a bond to one of its atoms is too low, by up to about half where that atom is much the lighter. Reactants and products are each at their lowest found, and apart, from runs that aren't among those timed here. For a metal complex that any cycle doses, a whole silane, H2, O2, O3 and N2O, that is only among the forms in which it lands from the gas. Free molecules and solids were relaxed in rev-vdW-DF2 too, in cells and meshes of their own, and each method has one cutoff for them and the slab. Atoms count as bonded within 1.22 times the sum of their covalent radii plus 0.1 Å, and hollows of different stacking aren't told apart.", "search": "The learned potential PET-MAD began 18 scans and 40 guesses with the bonds half made, and refined the lowest, which it also tried at 24 other places. Another learned potential climbed from 32 copies of the lowest tops. DFT tried 4 of the lowest paths, and a lower one may exist. Moves between sites and conformers are taken to be faster than the step. One calculator jumped between all these structures, which is the likely cause of any warning on its trajectory's energy.", "known_errors": ["Against 15 barriers of small molecules on Ru, Rh, Ir and NiAl, derived from measurements (three are those of functionals that match molecular beams, one of them RPBE), the mean absolute error was 0.41 eV (46% of the mean size) in rev-vdW-DF2, 0.50 (55%) in r²SCAN+rVV10, 0.35 (39%) in optB88-vdW and 0.16 (18%) in RPBE. On average rev-vdW-DF2 put the 7 from the gas 0.56 eV (77%) too low, the 5 splittings on the surface 0.29 eV (31%) too low and the 3 recombinations 0.28 eV (22%) too high. In rev-vdW-DF2, 29 differences between them of over 0.2 eV (0.87 on average) were 58% off, and 86% had the right sign. So rev-vdW-DF2 missed our pass mark (0.2 eV and 25%, with differences under 50% off and 85% right in sign). RPBE met it. Trends between faces are barely tested. No measured case had a halogen, a precursor or a large ligand, or was on Mo or a silicide.", "A random 162 steps were searched again on PET-MAD alone, about three times as hard and from another seed. In rev-vdW-DF2 its top was over 0.1 eV lower (about 14% of a typical barrier) in 24, and that much higher in 11. Only 10 of the lower ones were converged saddles that lead to the products, and those were at most 0.5 eV lower.", "As a test of the program alone, VASP made r²SCAN+rVV10 single points on the same structures for 1099 steps of smaller fragments without spin. Its barriers differed from our DFT code's by a mean 0.004 eV (0.6% of their mean size), and by at most 0.03."], "outcome": "The top is a saddle that was converged on DFT's forces, with a negative curvature along its mode. DFT relaxations from its two sides gave the structures before and after it. Those could stop at 0.05 eV/Å, so either may be a shelf and no true minimum.", "top_above_the_reactants_eV": {"rev-vdW-DF2": 1.01, "r²SCAN+rVV10": 0.98, "optB88-vdW": 1.1, "RPBE": 1.4, "range": "0.42 eV, 37% of their mean size (0.12 eV without RPBE)"}, "top_above_the_free_molecule_eV": {"rev-vdW-DF2": 0.6, "r²SCAN+rVV10": 0.55, "optB88-vdW": 0.58, "RPBE": 1.61, "range": "1.06 eV, 127% of their mean size (0.05 eV without RPBE)", "signs": "agree"}, "reaction_energy_eV": {"rev-vdW-DF2": -0.64, "r²SCAN+rVV10": -0.82, "optB88-vdW": -0.5, "RPBE": -0.09, "range": "0.73 eV, 142% of their mean size (0.32 eV without RPBE)", "signs": "agree"}, "rates": {"about": "By transition-state theory, at kT/h over the highest in free energy of the top and the two sides, with no tunnelling, diffusion or count of equivalent paths. Where two fragments meet, a constant is per site, and is to be multiplied by both coverages. The adsorbate's atoms vibrate harmonically on a rigid slab, with imaginary modes and those under 50 cm⁻¹ raised to that, which understates the entropy of what is loosely bound.", "°C": [200, 300, 400], "forward": {"rev-vdW-DF2_zero_point_change_to_the_top_eV": -0.02, "rev-vdW-DF2_prefactor_over_the_top_at_300_°C_per_s": "8.9e+11", "log10_rate_constant_per_s": {"rev-vdW-DF2": [1.5, 3.3, 4.6], "r²SCAN+rVV10": [1.8, 3.6, 4.8], "optB88-vdW": [0.4, 2.5, 3.9], "RPBE": [-2.7, -0.2, 1.7], "range": [4.5, 3.8, 3.1], "range_without_RPBE": [1.4, 1.1, 0.9]}}, "backward": {"rev-vdW-DF2_zero_point_change_to_the_top_eV": -0.01, "rev-vdW-DF2_prefactor_over_the_top_at_300_°C_per_s": "4.4e+12", "log10_rate_constant_per_s": {"rev-vdW-DF2": [-4.9, -1.8, 0.4], "r²SCAN+rVV10": [-6.5, -3.1, -0.8], "optB88-vdW": [-4.4, -1.4, 0.7], "RPBE": [-3.2, -0.5, 1.5], "range": [3.3, 2.6, 2.3], "range_without_RPBE": [2.1, 1.7, 1.5]}}, "from_the_gas": {"about": "Of an ideal gas that is trapped at every collision, and then either leaves or takes this step, on 15 sites a nm².", "collisions_per_site_and_s_at_10_Pa": [6600.0, 6000.0, 5500.0], "log10_chance_per_collision": {"rev-vdW-DF2": [-10.9, -9.6, -8.6], "r²SCAN+rVV10": [-10.4, -9.2, -8.3], "optB88-vdW": [-10.7, -9.4, -8.5], "RPBE": [-21.7, -18.5, -16.3], "range": [11.3, 9.3, 8.0], "range_without_RPBE": [0.5, 0.4, 0.3]}}}, "in_rev-vdW-DF2": {"apart": {"SiCl3CH3*": "no bond to the slab", "SiCl2CH3*": "Si to 1 Co", "Cl*": "Cl to 1 Co and 1 Si"}, "along_the_path": {"before": {"eV_against_the_top_on_the_structures_mesh": -1.0, "parting_Si5–Cl7_Å": 2.06, "bonded": "no bond to the slab"}, "top": {"eV_against_the_top_on_the_structures_mesh": 0.0, "parting_Si5–Cl7_Å": 2.33, "bonded": "Si to 1 Si; Cl to 1 Co"}, "after": {"eV_against_the_top_on_the_structures_mesh": -1.27, "parting_Si5–Cl7_Å": 3.5, "bonded": "Si to 1 Si; Cl to 1 Co and 1 Si"}}, "at_the_top": {"bonds_to_the_slab_Å": {"Si5–Si(s)": [2.89], "Cl7–Co(s)": [2.36]}, "own_bonds_Å": {"C1–H2": 1.1, "C1–H3": 1.1, "C1–H4": 1.1, "C1–Si5": 1.87, "Si5–Cl6": 2.06, "Si5–Cl7": 2.33, "Si5–Cl8": 2.09}, "bader_charge_e": -0.18, "bader_charges_e": {"C1": -0.7, "H2": 0.03, "H3": 0.04, "H4": 0.05, "Si5": 2.45, "Cl6": -0.74, "Cl7": -0.59, "Cl8": -0.72}, "work_function_eV": {"clean": 5.15, "with_it": 5.16}, "d_band_centre_of_the_bonded_atoms_when_clean_eV": -1.26, "largest_move_of_a_slab_atom_Å": 0.21, "wavenumbers_cm-1": "115i 28 35 50 61 106 139 144 171 209 224 240 270 435 511 686 763 801 1213 1376 1385 2931 3022 3040", "structure_Å": "C1 0.00 0.00 3.01; H2 -0.78 0.08 2.24; H3 0.54 -0.95 2.90; H4 -0.45 0.04 4.02; Si5 1.22 1.42 2.90; Cl6 0.28 3.24 3.12; Cl7 3.21 2.03 1.87; Cl8 2.31 1.13 4.67; Si(s) 1.13 1.10 0.03; Co(s) 3.15 2.24 -0.47"}}, "notes": ["SiCl3CH3* is taken as it lands from the gas, with no full bond from its Si to the slab. A form with one may be much lower, and may be the one in which it lands on another face.", "In RPBE the reactant lies above the free molecule at this structure, so that method's rates here mean little."], "run_times": ["a search for a fragment's poses with the learned potential PET-MAD (116 atoms): 666 s on 16 vCPUs (AMD EPYC).", "a search for a step's saddles with the learned potential PET-MAD (116 atoms): 2,260 s on 16 vCPUs (Intel Xeon).", "rev-vdW-DF2 search for a saddle and its ends in our DFT code, with the learned potential PET-MAD choosing the steps, 2 runs (116 atoms): 1,829 to 3,194 s each on 16 vCPUs (Intel Xeon).", "rev-vdW-DF2 relaxation of a slab in our DFT code (108 atoms): 32 s on 16 vCPUs (AMD EPYC).", "rev-vdW-DF2 single point on a slab in our DFT code, with a search for lower electronic states, 3 runs (108 to 116 atoms): 27 to 418 s each on 16 vCPUs (AMD EPYC).", "r²SCAN+rVV10 single point on a slab in our DFT code, with a search for lower electronic states, 2 runs (108 to 116 atoms): 159 to 400 s each on 16 vCPUs (AMD EPYC).", "optB88-vdW single point on a slab in our DFT code, with a search for lower electronic states, 2 runs (108 to 116 atoms): 43 to 230 s each on 16 vCPUs (AMD EPYC, Intel Xeon).", "RPBE single point on a slab in our DFT code, with a search for lower electronic states, 2 runs (108 to 116 atoms): 38 to 144 s each on 16 vCPUs (AMD EPYC, Intel Xeon).", "searches for saddles and their ends with a learned potential, and not DFT (116 atoms): 22 s on one shared H100.", "rev-vdW-DF2 force constants of an adsorbate by finite differences in our DFT code, 2 runs (116 atoms): 454 to 483 s each on 16 vCPUs (AMD EPYC)."]}